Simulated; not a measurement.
{"material": "amorphous Zn₆₀Ga₁₅Sn₁₄In₁₁ oxide", "nominal_atomic_percent": {"Ga": 6.61, "In": 4.85, "O": 55.95, "Sn": 6.17, "Zn": 26.43}, "how_its_cells_were_made": "The learned potential PET-MAD-S 1.6 cooled 6 melts of about 101 atoms (starting temperature 2400 to 2800 K) at 53 to 61 K/ps, with its pressure corrected to DFT's, to 45% of their starting temperature, and then to 300 K in a few ps. VASP, in r²SCAN+rVV10 without spin, then relaxed each glass's atoms and volume at 0 K. Springs kept the hot anions from pairing. So fast a quench leaves more disorder than a real glass has, and the composition may really crystallise or unmix.", "cell": "Number 6 of 6. One cell's values scatter about the glass's.", "atoms_in_the_cell": {"Ga": 7, "In": 5, "O": 57, "Sn": 6, "Zn": 27}, "structure": {"method": "A learned potential's quench, last relaxed in r²SCAN+rVV10 by our DFT code.", "cubic_cell_side_angstrom": 10.665, "positions_angstrom": {"Ga": [[9.14, 8.18, 5.66], [4.03, 10.41, 3.27], [3.24, 10.28, 6.65], [8.73, 1.08, 0.77], [7.19, 6.64, 0.46], [4.42, 7.2, 6.84], [5.02, 9.25, 8.99]], "In": [[0.7, 2.72, 0.36], [9.9, 5.82, 10.44], [8.79, 4.94, 5.65], [9.19, 4.42, 2.76], [6.71, 7.04, 3.9]], "O": [[2.34, 3.27, 1.97], [3.13, 0.56, 1.78], [5.4, 6.09, 7.95], [8.4, 9.78, 6.29], [9.99, 1.87, 7.12], [0.79, 6.86, 9.04], [7.93, 4.08, 7.29], [5.58, 5.69, 0.31], [8.25, 6.98, 9.7], [5.2, 2.7, 7.82], [1.87, 6.59, 3.38], [1.02, 1.3, 4.59], [10.62, 1.22, 1.66], [9.67, 1.63, 9.96], [5.91, 10.51, 2.89], [8.43, 8.16, 3.97], [10.53, 7.43, 0.96], [4.13, 1.55, 4.07], [8.54, 0.61, 3.9], [3.07, 9.63, 4.82], [7.36, 5.04, 4.01], [6.79, 2.01, 5.19], [6.63, 7.74, 1.83], [0.29, 7.83, 5.87], [1.41, 10.05, 7.07], [4.48, 0.32, 9.31], [2.96, 6.48, 5.95], [5.66, 3.07, 2.38], [7.52, 1.18, 8.17], [10.04, 5.96, 4.0], [7.24, 3.34, 9.8], [1.53, 9.48, 0.16], [10.35, 4.08, 9.32], [4.92, 4.0, 5.6], [8.67, 9.89, 1.09], [9.61, 3.28, 4.5], [6.64, 8.89, 8.21], [8.13, 6.83, 6.39], [8.21, 2.51, 1.97], [3.74, 8.65, 7.78], [0.11, 4.96, 6.59], [6.8, 0.82, 0.36], [3.02, 1.57, 6.76], [5.06, 8.61, 0.02], [3.81, 8.64, 2.55], [1.76, 1.58, 9.61], [2.95, 6.22, 0.57], [4.79, 6.18, 3.21], [4.45, 2.94, 10.33], [2.89, 4.44, 8.34], [1.95, 4.02, 5.0], [5.47, 7.86, 5.43], [0.33, 9.38, 3.3], [5.11, 10.66, 6.45], [0.15, 4.55, 1.33], [10.02, 9.59, 8.81], [8.2, 5.27, 1.14]], "Sn": [[4.89, 1.92, 5.94], [6.84, 1.58, 3.23], [1.08, 5.95, 5.13], [4.55, 7.18, 1.41], [5.97, 1.77, 9.45], [8.83, 2.83, 8.57]], "Zn": [[1.09, 10.01, 5.02], [10.14, 1.64, 3.49], [0.49, 2.84, 5.83], [3.24, 4.48, 6.4], [1.71, 7.59, 10.65], [7.23, 6.98, 8.08], [3.99, 2.38, 1.48], [1.27, 10.39, 1.92], [0.65, 8.37, 7.81], [9.02, 9.65, 2.97], [8.45, 1.11, 5.92], [5.43, 4.42, 3.79], [6.47, 9.39, 6.19], [3.46, 7.64, 4.19], [6.05, 4.37, 7.29], [0.1, 7.48, 2.86], [4.18, 4.94, 9.79], [1.97, 5.15, 2.04], [1.06, 5.09, 8.28], [2.91, 0.13, 10.48], [3.17, 2.44, 8.55], [8.25, 10.04, 8.32], [10.09, 9.09, 10.66], [6.76, 3.85, 0.91], [0.44, 0.6, 8.38], [6.46, 9.68, 1.13], [2.39, 2.44, 3.79]]}}, "density": {"method": "The volume that VASP's r²SCAN+rVV10 gave after the learned potential's quench.", "known_error": "It was 4% from the measured density (root mean square) in 45 oxide glasses and dense films.", "g_per_cm3": 6.09}, "thermal_conductivity": {"method": "Calculated by the harmonic theory of Allen and Feldman, in r²SCAN+rVV10 without spin, by our plane-wave PAW DFT code. That relaxed the cell's atoms again at its volume, to 0.003 eV/Å, and found its force constants by perturbation theory, at 500 eV and Γ. They were interpolated to 4×4×4 wavevectors, with the long-ranged forces of the Born charges. A mode's diffusivity sums its couplings to the others by the heat flux, and we gave that sum's delta function a Gaussian's standard deviation of 0.99 meV, which is four spacings of the lower half of the modes. The modes have Bose–Einstein statistics, and the structure is frozen at every temperature. Anharmonicity, the long free paths of sound waves, any electrons' heat and a film's interfaces are left out.", "known_error": "It usually reads low, and it failed its check on films. For about 55 bulk oxide glasses at room temperature, it gave a median 0.8 of the measured value, and 0.65 to 1.1 for eight in ten. About a quarter of those were measured as diffusivities, which we multiplied by our own heat capacities. For 19 oxide and nitride films the median was 0.8 too, but that range was 0.5 to 1.6, and it predicted the changes between one laboratory's films no better than assuming none. In–Zn and In–Ga–Zn oxides read 0.45 to 0.75, and no oxide of Hf or Zr could be checked. Other temperatures are nearly unchecked, and the cold values can be much lower still, as Si₃N₄'s was at 100 K.", "cautions": ["Some of these results are doubtful; see the notes after them."], "at_300_k_w_per_m_k": 0.844, "along_x_y_and_z_at_300_k_w_per_m_k": [0.799, 0.88, 0.853], "by_temperature_w_per_m_k": {"100 K": 0.474, "150 K": 0.625, "200 K": 0.727, "250 K": 0.797, "300 K": 0.844, "400 K": 0.901, "500 K": 0.932, "600 K": 0.95}, "notes_on_the_results": {"cautions": ["In this cell, the Bragg reflections are near or over our limit for a glass, so there may be some crystalline order."]}}, "dielectric_response": {"method": "Perturbation theory in r²SCAN+rVV10 by our DFT code, on a shifted 2×2×2 mesh, with the ions' part from the harmonic modes at Γ. One soft mode can dominate that part in a cell.", "known_error": "These weren't themselves checked against measurements. In 356 oxide cells both constants were a median 2% above those of a method in VASP, whose static constant erred by about 25% against measured oxides. That one was 1.6 to 1.8 times too high for five of nine films with much La or Zr, and only 0.4 to 0.6 of the four highest measured constants, those of Nb₂O₅, SrTa₂O₆, LaLuO₃ and a bismuth borate.", "electronic_dielectric_constant": 4.21, "static_dielectric_constant": 13.3, "mean_born_charges_e": {"Ga": 2.91, "In": 3.23, "O": -2.09, "Sn": 3.94, "Zn": 2.17}}, "run_times": ["r²SCAN+rVV10 relaxation, perturbation theory with a field and Allen–Feldman sums in our DFT code (102 atoms): 605 s on 16 vCPUs (AMD EPYC)."]}